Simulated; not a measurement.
{"formula": "AgNiRuF6", "space_group": "P-31c", "property": "refractive index and optical absorption", "method": {"name": "r²SCAN+U by independent particles, moved to HSE06's gap, without excitons, local fields, phonons or spin–orbit coupling", "program": "dft", "known_error": "We have no test on magnets, and in our tests on 54 other crystals with direct gaps over 1.2 eV, it missed the refractive index measured below the gap by 3% on average."}, "notes": ["The onsets share the error of HSE06's gap. In our tests on 44 magnetic insulators of 3d metals, HSE06 missed the measured gap, mostly an edge of absorption, by 0.7 eV on average, and was usually too wide.", "The remaining notes are on the crystal's structure and ground state.", "r²SCAN+U can choose the wrong magnetic order, or give one to a crystal that really has none."], "caution": "Some of these results are doubtful; see the notes after them.", "values": {"refractive_index_at_long_wavelengths": 1.64, "electronic_permittivity": 2.69, "refractive_index_at_589_nm": 1.67, "refractive_index_at_589_nm_by_polarisation": {"across c": 1.68, "along c": 1.64}, "birefringence_at_long_wavelengths": 0.041, "birefringence_at_589_nm": 0.042, "abbe_number": null, "onset_of_direct_absorption_at_1_per_μm_eV": 2.76, "onset_above_band_gap_eV": 0.09, "onset_of_direct_absorption_at_10_per_μm_eV": 4.51, "direct_absorption_at_589_nm_per_μm": 0, "efficiency_of_an_ideal_solar_cell_0.5_μm_thick_by_direct_absorption_percent": 3.2}, "structure": {"cell": {"a": 5.315, "c": 10.381}, "sites": [["Ag", "2b", 0, 0, 0], ["Ni", "2c", "1/3", "2/3", 0.25], ["Ru", "2d", "2/3", "1/3", 0.25], ["F", "12i", 0.0012, 0.3558, 0.6485]], "relaxed_in": "r²SCAN+U (U = 2.4 eV on Ni)", "starting_structure": "a calculated one from the Alexandria database"}, "ground_state": {"method": "r²SCAN+U", "program": "dft", "energy_above_hull_meV_per_atom": 56, "magnetic_order": "ferromagnetic", "kind_of_order_is_decided_in_this_method": false}, "notes_on_the_results": {"notes": ["Every transition is moved up by 1.86 eV, which makes the least direct gap 2.66 eV, as in HSE06. That is also its band gap.", "The transition across r²SCAN+U's least direct gap, at Γ, is forbidden or nearly so: its Kane energy 2|p|²/m is under 0.01 eV. No transition at that point up to 3.0 eV higher has a mean Kane energy of 1 eV.", "Some polarisation reaches 1 per μm at 2.74 eV, and at 2.84 eV all of them do, a spread of 0.10 eV. By axis, it is first reached at 2.74 eV across c and 2.84 eV along c. In between, the strongest absorption falls back to 1.3 per μm, at 2.83 eV.", "Up to 10 eV, the mean ε₂, smoothed, has 5 peaks, of which the lowest in energy and the most prominent are 0.32 at 3.9 eV, 1.6 at 5.7 eV, 0.97 at 7.3 eV and 4.3 at 9.6 eV.", "The mean index rises by 0.0290 from 656 to 486 nm, for an Abbe number of 23.1, which doesn't count, since the crystal absorbs at or near those wavelengths.", "Sunlight (AM1.5G) offers 4.4 mA/cm² above the band gap of 2.66 eV, of which a film 500 nm thick on a mirror, with no reflection at its front, absorbs 1.5. With only the radiative loss of a perfect absorber with that gap, a film's efficiency would be 3.2%. That is as uncertain as the absorption near the edge.", "The shift exceeds the gap that it corrects, so the strength of the absorption near the edge is uncertain. Where that absorption is strong, the index is uncertain too, even at long wavelengths. In a magnet one shift for all transitions is crude, and those within an ion's own shell, which colour many such crystals, are missing.", "The remaining notes are on the crystal's structure and ground state.", "The magnetic order is undecided, since the lowest states are too close to rank with confidence.", "The gap depends on the order: in r²SCAN+U and on the same k-points, another state, with opposed spins and no net moment, has a gap that is 0.06 eV wider.", "The crystal has moments on Ru, which has no U, and in our tests on such compounds the gap in r²SCAN+U was typically a third of HSE06's.", "The ground state leaves out spin–orbit coupling, which is strong on Ru, and can change or remove the moments, and with them the order and any gap."]}, "run_times": {"this_property": ["HSE06 single point (18 atoms, 32 k-points, spin-polarised): 36 s on 16 vCPUs (AMD EPYC).", "r²SCAN+U single point with independent-particle optics, 2 runs (18 atoms, 196 k-points, spin-polarised): 36 s (1 k-point for the optics, 44 empty bands) and 10 min (75 empty bands) on 16 vCPUs (AMD EPYC).", "Together these used 3.0 vCPU-hours."]}}